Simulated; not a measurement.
{"formula": "Rb3Ce2ScS6", "space_group": "C2/m", "property": "magnetic ground state among collinear orders", "method": {"name": "r²SCAN+rVV10", "program": "dft", "known_error": "On compounds of Ce, Yb and the actinides in our tests, it told rightly whether a magnet has a net moment or is an antiferromagnet in 29 of 41, and gave moments to 30 of 43 that have no magnetic order. Its competing phases and elements may have used any of our builds. Put on one zero, their energies agreed within 0.13 meV per atom in nine of ten, but about one magnetic run in fifty ended in another state."}, "notes": ["The moments are spins alone, and a site's is that within a sphere whose radius is about 0.4 of its atom's shortest bond.", "r²SCAN leaves the 4f electron of trivalent Ce at the Fermi level, which can make an insulator a metal. A partly filled 4f shell has several states in r²SCAN, and a calculation can end in one that is up to 0.1 eV per atom above the lowest.", "Beside the open 4f shell of trivalent Ce, Eu or Yb, the gap in r²SCAN+rVV10 usually opens at the 4f levels, and was 4 to 8 times too narrow in our tests on five oxides.", "The moment on Ce is the spin alone, without the orbital moment, which opposes the spin and is usually larger."], "caution": "Some of these results are doubtful; see the notes after them.", "structure": {"cell": {"a": 7.118, "b": 12.325, "c": 7.953, "beta": 107.4}, "sites": [["Rb", "2a", 0, 0, 0], ["Rb", "4g", 0, 0.33, 0], ["Ce", "4h", 0, 0.1664, 0.5], ["Sc", "2d", 0, 0.5, 0.5], ["S", "4i", 0.2534, 0, 0.6945], ["S", "8j", 0.2203, 0.3442, 0.6932]], "relaxed_in": "r²SCAN+rVV10", "starting_structure": "a calculated one from the Alexandria database"}, "values": {"magnetic_order": "ferromagnetic", "kind_of_order_is_decided_in_this_method": false, "net_moment_μB_per_formula_unit": 2.0, "magnetisation_T": 0.07, "site_moments_μB": {"Ce": 0.99}}, "ground_state": {"method": "r²SCAN+rVV10", "program": "dft", "energy_above_hull_meV_per_atom": 22}, "notes_on_the_results": {"notes": ["The lowest orders that were compared lie within 1 meV per magnetic atom of each other, so in this method the crystal would order only below about 10 K, if at all, unless other pairs of spins couple more strongly.", "The magnetic order is undecided, since the lowest states are too close to rank with confidence. One of them has opposed spins and no net moment, and the values are for another.", "This is the lowest state found from 11 collinear starts. With the full k-points, and relaxed only where that promised a gain, the best other state, in which the share of Ce–Ce pairs that are opposed is all at 4.11 Å and all at 7.95 Å, lies within 0.1 meV per Ce of it. The gap depends on the order: in r²SCAN+rVV10 and on the same k-points, another state, with opposed spins and no net moment, has a gap that is 0.09 eV wider."]}}